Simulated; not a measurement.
{"material": "NaTaO₃/PbGeO₃ on LaAlO₃(001)", "family": "junctions of perovskite oxides", "design": {"substrate": "LaAlO3", "face": "001", "first": "NaTaO3", "second": "PbGeO3"}, "junction": "NaTaO₃/PbGeO₃ on LaAlO₃(001)", "structure": "perovskite", "substrate": "LaAlO₃", "face": "(001)", "method": {"program": "dft", "version": "0.2.0 for most permittivities and relaxations of superlattices", "settings": "PAW at 520 eV. Each layer is relaxed in r²SCAN as a strained bulk crystal. Its band edges are those of a dielectric-dependent hybrid, which is PBE0 with its share of exact exchange set once to the inverse of the layer's electronic permittivity in r²SCAN. r²SCAN adds the shifts from a finer k-mesh and from spin–orbit coupling. The potentials at the atoms of an r²SCAN superlattice line up the two layers, whose middles are held while the interfaces relax, and the barriers are the mean of its two interfaces'."}, "check_against_measurements": {"summary": "The barrier for holes was compared with five measured junctions (Schafranek et al., 2011; Treske et al., 2015; Baniecki et al., 2017; Kim et al., 2019; Hoffmann et al., 2026), which are too few for a verdict. Two of the five are photoemission values that their authors think 0.3 and 0.4 eV too small, and two more junctions were left out since laboratories disagree. Its mean error was 0.58 eV in a value, more than the measured values' mean size of 0.34 eV, and 0.43 eV in a change between two junctions, which beats predicting no change (0.73 eV) only through one of the five. Two barriers calculated as 1.1 eV were measured as 0.16 and 0.30 eV, and one calculated as −0.54 eV as 0.15 eV. HSE06, which hadn't been chosen beforehand, did better on the same five, with 0.37 eV in a value and 0.16 eV in a change. The barrier for electrons did worse than predicting no change, with a mean error of 1.2 eV on six junctions, whose values were derived from valence offsets and gaps, or from tunnelling fits that their authors call underestimates (Kim et al., 2017 and 2019; Cho et al., 2021). Alloys and the gaps are unchecked.", "properties": {"barrier for holes": {"bar": "missed, with too few cases, an error in a change of 0.43 eV, against a bar of 0.35 and 0.73 for predicting no change, and an error in a value of 0.58 eV, against a bar of 0.17", "least_change_taken_as_resolved": "0.75 eV"}}, "failed": {"barrier for electrons": "an error in a change of 0.83 eV, against a bar of 0.13 and 0.27 for predicting no change"}}, "warnings": "An alloy is one small ordered cell, the interfaces are undoped, and the atoms don't vibrate. Whether a layer could be grown, or would relax its strain, separate or take another structure, is untested. Each bulk layer keeps a centre of inversion, so a ferroelectric is calculated unpolarised. The superlattice's free planes can polarise. In five junctions with a titanate, barring their moves in the plane changed the r²SCAN line-up by up to 0.05 eV. Relaxed in the DFT code's r²SCAN, eleven alloys' lattice constants lay from 0.1% below to 0.8% above the interpolated ones, so an alloy's strains can be out by that much. Two B cations in equal amounts are in rock-salt order, whose gap may be far from a random alloy's. The layers share an AO plane at one interface and a BO₂ plane at the other, and the barriers are the mean of the two. Those planes leave no charge even where the cations' valences differ, so any electron gas is left out.", "definitions": "The barrier for electrons is the second layer's conduction edge less the first's, and that for holes is the first's valence edge less the second's. Of the four methods, the last is the result, and the only one that the check against measurements speaks of. The substrate only sets the lattice in the plane. Strain is positive under tension, against a lattice that in an alloy is interpolated linearly between calculated ones.", "barriers_from_the_first_layer_into_the_second_eV": {"r²SCAN": {"electrons": -2.028, "holes": -0.999}, "HSE06": {"electrons": -2.106, "holes": -1.197}, "dielectric-dependent hybrid": {"electrons": -2.315, "holes": -1.378}, "that hybrid with spin–orbit coupling": {"electrons": -2.219, "holes": -1.384}}, "calculated_alignment": "straddling (type I)", "layers": [{"material": "NaTaO₃", "is_an_ordered_model_of_an_alloy": false, "strains_along_the_cell_vectors_in_the_plane_percent": [-2.31, -2.31], "principal_strains_in_the_plane_percent": [-2.31, -2.31], "strain_along_the_growth_percent": 1.16, "mean_bonds_A": {"Ta–O": 1.97}, "mean_B_O_B_angles_degrees": {"in the plane": 150.8, "across the plane": 160.8}, "electronic_permittivity_r2scan": 4.75, "share_of_exact_exchange": 0.21, "orbitals_of_the_edges_r2scan": {"valence": {"O 2p": 0.992}, "conduction": {"O 2p": 0.014, "Ta 5d": 0.985}}, "gap_eV": {"r²SCAN": 3.209, "HSE06": 4.194, "dielectric-dependent hybrid": 4.59, "that hybrid with spin–orbit coupling": 4.474}, "structure_before_relaxing_A": {"symbols": ["O", "O", "O", "O", "O", "O", "O", "O", "O", "O", "O", "O", "Ta", "Ta", "Ta", "Ta", "Na", "Na", "Na", "Na"], "cell": [[5.363, 0.0, 0.0], [0.0, 5.363, 0.0], [0.0, 0.0, 7.874812]], "positions": [[1.206675, 1.474825, -0.196846], [3.888175, 1.206675, 0.196846], [1.474825, 4.156325, -0.196846], [4.156325, 3.888175, 0.196846], [0.268183, 0.0, 1.968703], [2.413317, 2.6815, 1.968703], [1.206675, 1.474825, 4.134252], [3.888175, 1.206675, 3.74056], [1.474825, 4.156325, 4.134252], [4.156325, 3.888175, 3.74056], [-0.268183, 0.0, 5.906109], [2.949683, 2.6815, 5.906109], [0.0, 0.0, 0.0], [2.6815, 2.6815, 0.0], [0.0, 0.0, 3.937406], [2.6815, 2.6815, 3.937406], [2.6815, 0.0, 1.968703], [0.0, 2.6815, 1.968703], [2.6815, 0.0, 5.906109], [0.0, 2.6815, 5.906109]]}, "structure_after_relaxing_A": {"symbols": ["O", "O", "O", "O", "O", "O", "O", "O", "O", "O", "O", "O", "Ta", "Ta", "Ta", "Ta", "Na", "Na", "Na", "Na"], "cell": [[5.363, 0.0, 0.0], [0.0, 5.363, 0.0], [0.0, 0.0, 7.855208]], "positions": [[1.035281, 1.644196, 7.613564], [3.716781, 1.037304, 0.241644], [1.646219, 4.325696, 7.613564], [4.327719, 3.718804, 0.241644], [0.320839, 0.08571, 1.963802], [2.360661, 2.76721, 1.963802], [1.035281, 1.644196, 4.169247], [3.716781, 1.037304, 3.68596], [1.646219, 4.325696, 4.169247], [4.327719, 3.718804, 3.68596], [5.042161, -0.08571, 5.891406], [3.002339, 2.59579, 5.891406], [0.0, 0.0, -0.0], [2.6815, 2.6815, -0.0], [0.0, -0.0, 3.927604], [2.6815, 2.6815, 3.927604], [2.672479, -0.139004, 1.963802], [0.009021, 2.542496, 1.963802], [2.690521, 0.139004, 5.891406], [-0.009021, 2.820504, 5.891406]]}}, {"material": "PbGeO₃", "is_an_ordered_model_of_an_alloy": false, "strains_along_the_cell_vectors_in_the_plane_percent": [-1.25, -1.25], "principal_strains_in_the_plane_percent": [-1.25, -1.25], "strain_along_the_growth_percent": 1.19, "mean_bonds_A": {"Ge–O": 1.912}, "mean_B_O_B_angles_degrees": {"in the plane": 179.9, "across the plane": 180.0}, "electronic_permittivity_r2scan": 6.03, "share_of_exact_exchange": 0.166, "orbitals_of_the_edges_r2scan": {"valence": {"O 2p": 0.607, "Ge 4p": 0.01, "Pb 6s": 0.379}, "conduction": {"O 2s": 0.266, "Ge 4s": 0.732}}, "gap_eV": {"r²SCAN": 0.182, "HSE06": 0.89, "dielectric-dependent hybrid": 0.896, "that hybrid with spin–orbit coupling": 0.87}, "structure_before_relaxing_A": {"symbols": ["O", "O", "O", "O", "O", "O", "O", "O", "O", "O", "O", "O", "Ge", "Ge", "Ge", "Ge", "Pb", "Pb", "Pb", "Pb"], "cell": [[5.363, 0.0, 0.0], [0.0, 5.363, 0.0], [0.0, 0.0, 7.739287]], "positions": [[1.206675, 1.474825, -0.193472], [3.888175, 1.206675, 0.193472], [1.474825, 4.156325, -0.193472], [4.156325, 3.888175, 0.193472], [0.268164, 0.0, 1.934822], [2.413336, 2.6815, 1.934822], [1.206675, 1.474825, 4.063116], [3.888175, 1.206675, 3.676172], [1.474825, 4.156325, 4.063116], [4.156325, 3.888175, 3.676172], [-0.268164, 0.0, 5.804465], [2.949664, 2.6815, 5.804465], [0.0, 0.0, 0.0], [2.6815, 2.6815, 0.0], [0.0, 0.0, 3.869644], [2.6815, 2.6815, 3.869644], [2.6815, 0.0, 1.934822], [0.0, 2.6815, 1.934822], [2.6815, 0.0, 5.804465], [0.0, 2.6815, 5.804465]]}, "structure_after_relaxing_A": {"symbols": ["O", "O", "O", "O", "O", "O", "O", "O", "O", "O", "O", "O", "Ge", "Ge", "Ge", "Ge", "Pb", "Pb", "Pb", "Pb"], "cell": [[5.363, 0.0, 0.0], [0.0, 5.363, 0.0], [0.0, 0.0, 7.772747]], "positions": [[1.339907, 1.341614, 7.772751], [4.021407, 1.339886, -5e-06], [1.341593, 4.023114, 7.772751], [4.023093, 4.021386, -5e-06], [-1.1e-05, 7e-06, 1.943187], [2.681511, 2.681507, 1.943187], [1.339907, 1.341614, 3.886369], [4.021407, 1.339886, 3.886378], [1.341593, 4.023114, 3.886369], [4.023093, 4.021386, 3.886378], [5.363011, -7e-06, 5.82956], [2.681489, 2.681493, 5.82956], [0.0, -0.0, 0.0], [2.6815, 2.6815, 0.0], [0.0, -0.0, 3.886373], [2.6815, 2.6815, 3.886373], [2.681485, -4.4e-05, 1.943187], [1.5e-05, 2.681456, 1.943187], [2.681515, 4.4e-05, 5.82956], [-1.5e-05, 2.681544, 5.82956]]}}], "superlattice": {"thicknesses_A": {"NaTaO₃": 21.6, "PbGeO₃": 25.3}, "atoms_held": [1, 3, 6, 8, 11, 14, 17, 20, 23, 26, 29, 31, 34, 36, 39, 42, 45, 48, 51, 53, 56, 59, 63, 66, 70, 73, 76, 79, 82, 85, 89, 92, 95, 98, 102, 105, 108, 111, 115, 118], "structure_before_relaxing_A": {"symbols": ["O", "O", "O", "O", "O", "O", "O", "O", "O", "O", "O", "O", "O", "O", "O", "O", "O", "O", "O", "O", "O", "O", "O", "O", "O", "O", "O", "O", "O", "O", "O", "O", "O", "Ta", "Ta", "Ta", "Ta", "Ta", "Ta", "Ta", "Ta", "Ta", "Ta", "Ta", "Na", "Na", "Na", "Na", "Na", "Na", "Na", "Na", "Na", "Na", "Na", "O", "O", "O", "O", "O", "O", "O", "O", "O", "O", "O", "O", "O", "O", "O", "O", "O", "O", "O", "O", "O", "O", "O", "O", "O", "O", "O", "O", "O", "O", "O", "O", "O", "O", "O", "O", "O", "O", "O", "Ge", "Ge", "Ge", "Ge", "Ge", "Ge", "Ge", "Ge", "Ge", "Ge", "Ge", "Ge", "Ge", "Pb", "Pb", "Pb", "Pb", "Pb", "Pb", "Pb", "Pb", "Pb", "Pb", "Pb", "Pb", "Pb"], "cell": [[5.363, 0.0, 0.0], [0.0, 5.363, 0.0], [0.0, 0.0, 46.86325]], "positions": [[1.035281, 1.644196, 46.621606], [1.035281, 1.644196, 7.613564], [1.035281, 1.644196, 15.468772], [3.716781, 1.037304, 8.096852], [3.716781, 1.037304, 15.95206], [1.646219, 4.325696, 46.621606], [1.646219, 4.325696, 7.613564], [1.646219, 4.325696, 15.468772], [4.327719, 3.718804, 8.096852], [4.327719, 3.718804, 15.95206], [0.320839, 0.08571, 1.963802], [0.320839, 0.08571, 9.81901], [0.320839, 0.08571, 17.674218], [2.360661, 2.76721, 1.963802], [2.360661, 2.76721, 9.81901], [2.360661, 2.76721, 17.674218], [1.035281, 1.644196, 4.169247], [1.035281, 1.644196, 12.024455], [1.035281, 1.644196, 19.879663], [3.716781, 1.037304, 3.68596], [3.716781, 1.037304, 11.541168], [3.716781, 1.037304, 19.396376], [1.646219, 4.325696, 4.169247], [1.646219, 4.325696, 12.024455], [1.646219, 4.325696, 19.879663], [4.327719, 3.718804, 3.68596], [4.327719, 3.718804, 11.541168], [4.327719, 3.718804, 19.396376], [5.042161, 5.27729, 5.891406], [5.042161, 5.27729, 13.746614], [3.002339, 2.59579, 5.891406], [3.002339, 2.59579, 13.746614], [3.002339, 2.59579, 21.601822], [0.0, 0.0, 0.0], [0.0, 0.0, 7.855208], [0.0, 0.0, 15.710416], [2.6815, 2.6815, 7.855208], [2.6815, 2.6815, 15.710416], [0.0, 0.0, 3.927604], [0.0, 0.0, 11.782812], [0.0, 0.0, 19.63802], [2.6815, 2.6815, 3.927604], [2.6815, 2.6815, 11.782812], [2.6815, 2.6815, 19.63802], [2.672479, 5.223996, 1.963802], [2.672479, 5.223996, 9.81901], [2.672479, 5.223996, 17.674218], [0.009021, 2.542496, 1.963802], [0.009021, 2.542496, 9.81901], [0.009021, 2.542496, 17.674218], [2.690521, 0.139004, 5.891406], [2.690521, 0.139004, 13.746614], [5.353979, 2.820504, 5.891406], [5.353979, 2.820504, 13.746614], [5.353979, 2.820504, 21.601822], [1.339907, 1.341614, 23.545013], [1.339907, 1.341614, 31.31776], [1.339907, 1.341614, 39.090507], [4.021407, 1.339886, 23.545004], [4.021407, 1.339886, 31.317751], [4.021407, 1.339886, 39.090498], [4.021407, 1.339886, 46.863245], [1.341593, 4.023114, 23.545013], [1.341593, 4.023114, 31.31776], [1.341593, 4.023114, 39.090507], [4.023093, 4.021386, 23.545004], [4.023093, 4.021386, 31.317751], [4.023093, 4.021386, 39.090498], [4.023093, 4.021386, 46.863245], [5.362989, 7e-06, 25.488196], [5.362989, 7e-06, 33.260943], [5.362989, 7e-06, 41.03369], [2.681511, 2.681507, 25.488196], [2.681511, 2.681507, 33.260943], [2.681511, 2.681507, 41.03369], [1.339907, 1.341614, 27.431378], [1.339907, 1.341614, 35.204125], [1.339907, 1.341614, 42.976872], [4.021407, 1.339886, 27.431387], [4.021407, 1.339886, 35.204134], [4.021407, 1.339886, 42.976881], [1.341593, 4.023114, 27.431378], [1.341593, 4.023114, 35.204125], [1.341593, 4.023114, 42.976872], [4.023093, 4.021386, 27.431387], [4.023093, 4.021386, 35.204134], [4.023093, 4.021386, 42.976881], [1.1e-05, 5.362993, 21.601822], [1.1e-05, 5.362993, 29.374569], [1.1e-05, 5.362993, 37.147316], [1.1e-05, 5.362993, 44.920063], [2.681489, 2.681493, 29.374569], [2.681489, 2.681493, 37.147316], [2.681489, 2.681493, 44.920063], [0.0, 0.0, 23.545009], [0.0, 0.0, 31.317756], [0.0, 0.0, 39.090503], [2.6815, 2.6815, 23.545009], [2.6815, 2.6815, 31.317756], [2.6815, 2.6815, 39.090503], [2.6815, 2.6815, 0.0], [0.0, 0.0, 27.431382], [0.0, 0.0, 35.204129], [0.0, 0.0, 42.976876], [2.6815, 2.6815, 27.431382], [2.6815, 2.6815, 35.204129], [2.6815, 2.6815, 42.976876], [2.681485, 5.362956, 25.488196], [2.681485, 5.362956, 33.260943], [2.681485, 5.362956, 41.03369], [1.5e-05, 2.681456, 25.488196], [1.5e-05, 2.681456, 33.260943], [1.5e-05, 2.681456, 41.03369], [2.681515, 4.4e-05, 21.601822], [2.681515, 4.4e-05, 29.374569], [2.681515, 4.4e-05, 37.147316], [2.681515, 4.4e-05, 44.920063], [5.362985, 2.681544, 29.374569], [5.362985, 2.681544, 37.147316], [5.362985, 2.681544, 44.920063]]}, "structure_after_relaxing_A": {"symbols": ["O", "O", "O", "O", "O", "O", "O", "O", "O", "O", "O", "O", "O", "O", "O", "O", "O", "O", "O", "O", "O", "O", "O", "O", "O", "O", "O", "O", "O", "O", "O", "O", "O", "Ta", "Ta", "Ta", "Ta", "Ta", "Ta", "Ta", "Ta", "Ta", "Ta", "Ta", "Na", "Na", "Na", "Na", "Na", "Na", "Na", "Na", "Na", "Na", "Na", "O", "O", "O", "O", "O", "O", "O", "O", "O", "O", "O", "O", "O", "O", "O", "O", "O", "O", "O", "O", "O", "O", "O", "O", "O", "O", "O", "O", "O", "O", "O", "O", "O", "O", "O", "O", "O", "O", "O", "Ge", "Ge", "Ge", "Ge", "Ge", "Ge", "Ge", "Ge", "Ge", "Ge", "Ge", "Ge", "Ge", "Pb", "Pb", "Pb", "Pb", "Pb", "Pb", "Pb", "Pb", "Pb", "Pb", "Pb", "Pb", "Pb"], "cell": [[5.363, 0.0, 0.0], [0.0, 5.363, 0.0], [0.0, 0.0, 46.86325]], "positions": [[1.264672, 1.489971, 46.787299], [1.035281, 1.644196, 7.613564], [1.028166, 1.64324, 15.481836], [3.716781, 1.037304, 8.096852], [3.690728, 1.012088, 15.906603], [1.475152, 4.099294, 46.792757], [1.646219, 4.325696, 7.613564], [1.640316, 4.321074, 15.502263], [4.327719, 3.718804, 8.096852], [4.335476, 3.702836, 15.942084], [0.222323, 0.046389, 1.992421], [0.320839, 0.08571, 9.81901], [0.238703, 0.106639, 17.67766], [2.454163, 2.72616, 1.968326], [2.360661, 2.76721, 9.81901], [2.422914, 2.713173, 17.677227], [1.034718, 1.619228, 4.153351], [1.035281, 1.644196, 12.024455], [0.989189, 1.696626, 19.827612], [3.690915, 0.989251, 3.740376], [3.716781, 1.037304, 11.541168], [3.709452, 1.04731, 19.463758], [1.637433, 4.307296, 4.152509], [1.646219, 4.325696, 12.024455], [1.66484, 4.361709, 19.670338], [4.357804, 3.675157, 3.740943], [4.327719, 3.718804, 11.541168], [4.312727, 3.737867, 19.50429], [5.033328, 5.270196, 5.90952], [5.042161, 5.27729, 13.746614], [2.98707, 2.593999, 5.894686], [3.002339, 2.59579, 13.746614], [2.802861, 2.705009, 21.642427], [0.000504, 0.002189, 0.095041], [0.0, 0.0, 7.855208], [-0.012803, 0.00861, 15.705035], [2.6815, 2.6815, 7.855208], [2.688738, 2.681733, 15.706034], [-0.020381, -0.001656, 3.982214], [0.0, 0.0, 11.782812], [0.005176, -0.001382, 19.644006], [2.691229, 2.681574, 3.906414], [2.6815, 2.6815, 11.782812], [2.65423, 2.669676, 19.647069], [2.656905, 5.296219, 1.907653], [2.672479, 5.223996, 9.81901], [2.656139, 5.255042, 17.661374], [0.013236, 2.6179, 1.908111], [0.009021, 2.542496, 9.81901], [0.01753, 2.583479, 17.701317], [2.677438, 0.13936, 5.885753], [2.690521, 0.139004, 13.746614], [5.353439, 2.806893, 5.887636], [5.353979, 2.820504, 13.746614], [5.349815, 2.693161, 21.84025], [1.349503, 1.338781, 23.497001], [1.339907, 1.341614, 31.31776], [1.339719, 1.346804, 39.071077], [4.036353, 1.346861, 23.580999], [4.021407, 1.339886, 31.317751], [4.022204, 1.344375, 39.08878], [3.873126, 1.28015, 47.000073], [1.340916, 4.0139, 23.516499], [1.341593, 4.023114, 31.31776], [1.343073, 4.027761, 39.071715], [4.011003, 4.039828, 23.609932], [4.023093, 4.021386, 31.317751], [4.023353, 4.025811, 39.089421], [4.082403, 3.889774, 47.00294], [5.39864, 0.009085, 25.501877], [5.362989, 7e-06, 33.260943], [5.386883, 0.009855, 41.004255], [2.655337, 2.672852, 25.502221], [2.681511, 2.681507, 33.260943], [2.658371, 2.690786, 41.015794], [1.342323, 1.342463, 27.458126], [1.339907, 1.341614, 35.204125], [1.342422, 1.345269, 42.981259], [4.023781, 1.339031, 27.431179], [4.021407, 1.339886, 35.204134], [4.037403, 1.359263, 42.915772], [1.345904, 4.024333, 27.451061], [1.341593, 4.023114, 35.204125], [1.332565, 4.03299, 42.97936], [4.026079, 4.02193, 27.424278], [4.023093, 4.021386, 35.204134], [4.014564, 4.049717, 42.91341], [-0.067297, 5.310754, 21.643333], [-0.006569, 5.361039, 29.380214], [1.1e-05, 5.362993, 37.147316], [-0.059628, 5.379401, 44.859168], [2.691171, 2.68368, 29.380068], [2.681489, 2.681493, 37.147316], [2.749252, 2.702736, 44.860954], [0.000609, -0.002317, 23.556244], [0.0, 0.0, 31.317756], [0.003204, 0.003919, 39.074777], [2.694811, 2.682409, 23.555908], [2.6815, 2.6815, 31.317756], [2.679618, 2.685082, 39.080711], [2.661332, 2.684138, 0.125721], [0.006964, 0.000867, 27.438365], [0.0, 0.0, 35.204129], [-0.006115, 0.008239, 42.932208], [2.681293, 2.680754, 27.43816], [2.6815, 2.6815, 35.204129], [2.692688, 2.689199, 42.967288], [2.689944, 5.362248, 25.523641], [2.681485, 5.362956, 33.260943], [2.684807, 5.365698, 41.003404], [0.003843, 2.680006, 25.478175], [1.5e-05, 2.681456, 33.260943], [0.002012, 2.685256, 41.00315], [2.681471, 0.001897, 21.828677], [2.684291, -8.5e-05, 29.379739], [2.681515, 4.4e-05, 37.147316], [2.672709, -0.000353, 44.84188], [5.364067, 2.681662, 29.374077], [5.362985, 2.681544, 37.147316], [5.370834, 2.681308, 44.840781]]}}, "run_times": ["r²SCAN relaxation of a strained layer in the DFT code, 4 runs (20 atoms): 30 to 67 s each on 16 vCPUs (AMD EPYC, Intel Xeon).", "r²SCAN bands and permittivity of a strained layer in the DFT code, 2 runs (20 atoms): 52 to 62 s each on 16 vCPUs (AMD EPYC, Intel Xeon).", "r²SCAN, HSE06, dielectric-dependent hybrid and spin–orbit levels of a strained layer in the DFT code, 2 runs (20 atoms): 102 to 220 s each on 16 vCPUs (Intel Xeon).", "r²SCAN relaxation of the superlattice (120 atoms): 422 s on 16 vCPUs (Intel Xeon)."]}